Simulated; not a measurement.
{"formula": "KScSnF6", "space_group": "P3", "property": "band gap", "method": {"name": "HSE06, without phonons or spin–orbit coupling, but for the values that name the coupling", "program": "dft"}, "notes": ["HSE06's band edges were sought on its k-mesh, at points where the ground state's bands lie at or near their edges, and where its own levels pointed to a narrower gap. So a place that symmetry doesn't fix is usually taken from those bands, and is only rough.", "The change that spin–orbit coupling makes to the gap is from HSE06 made self-consistent with it.", "Coordinates of k are in the reciprocal axes of the conventional cell."], "values": {"band_gap_eV": 5.78, "gap_type": "indirect", "valence_top_at": "near k = (0.67, −0.33, 0.49)", "conduction_bottom_at": "M", "least_direct_gap_eV": 6.01, "least_direct_gap_at": "M", "band_gap_with_spin_orbit_eV": 5.74, "least_direct_gap_with_spin_orbit_eV": 5.97}, "structure": {"cell": {"a": 5.938, "c": 4.707}, "sites": [["K", "1a", 0, 0, 0], ["Sc", "1b", "1/3", "2/3", 0.3819], ["Sn", "1c", "2/3", "1/3", 0.4774], ["F", "3d", 0.1064, 0.7601, 0.5955], ["F", "3d", 0.4526, 0.0156, 0.1655]], "relaxed_in": "r²SCAN", "starting_structure": "a calculated one from the Alexandria database"}, "ground_state": {"method": "r²SCAN", "program": "dft", "energy_above_hull_meV_per_atom": 76, "band_gap_eV": 4.92, "band_gap_with_spin_orbit_eV": 4.88, "magnetic_order": "none"}, "notes_on_the_results": {"on_the_method": {"known_error": "In our tests on ten ionic halides to which it gave 4 to 6 eV, HSE06 was 1.1 to 2.6 eV narrower than the measured band gap."}}, "run_times": {"this_property": ["HSE06 single point with band energies, 2 runs (9 atoms, bands at 1 k-point): 8 s (36 k-points) and 13 s (4×4×4 k-mesh) on 16 vCPUs (Intel Xeon).", "HSE06+SOC single point with band energies (9 atoms, 36 k-points, bands at 1 k-point): 99 s on 16 vCPUs (Intel Xeon).", "Together these used 32 vCPU-minutes."]}}